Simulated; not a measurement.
{"formula": "Ba2PdZn4Ge3", "space_group": "P-4m2", "property": "Bader charges", "method": {"name": "r²SCAN, with Bader's analysis of the density", "program": "our DFT code", "known_error": "In our tests on over 100 crystals, our DFT code's and VASP's mean charges of an element differed by 0.01 e in the median, and by about 0.3 e at most, in perchlorates, where our DFT code's match a calculation with all the electrons."}, "notes": ["Sites are numbered by element in the order of the structure's list, and are given only where an element's atoms differ by 0.05 e or more.", "A Bader charge is not an oxidation state: in a salt it's usually smaller, and in an alloy it also counts how the atoms share the space.", "Our own script averages the atoms' charges, and gives any maximum of the density on a bond between two like atoms of a non-metal or metalloid to those atoms.", "Electrons between the atoms, as in an electride, count as an atom's unless the density has a maximum there."], "structure": {"cell": {"a": 4.509, "c": 10.466}, "sites": [["Ba", "2g", 0, 0.5, 0.2489], ["Pd", "1a", 0, 0, 0], ["Zn", "1c", 0.5, 0.5, 0.5], ["Zn", "1d", 0, 0, 0.5], ["Zn", "2g", 0, 0.5, 0.8804], ["Ge", "1b", 0.5, 0.5, 0], ["Ge", "2g", 0, 0.5, 0.6312]], "relaxed_in": "r²SCAN", "starting_structure": "a calculated one from the Alexandria database"}, "values": {"mean_charges_e": {"Ba": 1.24, "Pd": -0.65, "Zn": 0.13, "Ge": -0.78}, "charges_of_unlike_sites_e": {"Ge1": -0.56, "Ge2": -0.89}, "mean_basin_volumes_Å3": {"Ba": 25.3, "Pd": 22.4, "Zn": 16.5, "Ge": 24.6}}, "ground_state": {"method": "r²SCAN", "program": "our DFT code", "energy_above_hull_meV_per_atom": 48, "magnetic_order": "none"}, "run_times": {"this_property": ["Our DFT code, r²SCAN single point with Bader charges (10 atoms, 432 k-points): 40 s on 4 vCPUs (AMD EPYC)."]}}